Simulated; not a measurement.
{"layers_of": "TiCp", "formula": "TiC5H5", "series": "Only the coverage changes.", "abbreviations": {"Cp": "cyclopentadienyl, C5H5"}, "face": "TiSi(210)", "about": "Part of a network of reactions for the thermal atomic layer deposition of TiSi on itself. The slab was cut from the crystal at rev-vdW-DF2's lattice (a = 6.520, b = 3.632, c = 4.994 Å), and is 8.2 Å thick, with its lowest 56% of atoms held and Si outermost. In rev-vdW-DF2 it had the lowest surface energy of 38 endings of 9 low-index faces that aren't polar, each in its smallest cell, at chemical potentials midway between those of the film's equilibria with its two neighbouring solids. In rev-vdW-DF2's tests of this slab with Cl, CO and an adatom, a finer k-mesh than the energies' moved an energy of adsorption by up to 0.005 eV (0.3%), a wider cell (where the site was the same) by 0.006 eV (0.4%), and more held layers by 0.03 eV (1.6%), where the percentages are of those energies' mean size.", "method": "Plane-wave PAW DFT in our DFT code. rev-vdW-DF2 made the structures and vibrations, from starts that learned potentials proposed, and r²SCAN+rVV10, optB88-vdW and RPBE are single points on those structures. optB88-vdW is close kin to rev-vdW-DF2, so their agreement shows little. RPBE has no dispersion, so it binds large fragments too weakly, to the slab and to each other. A star marks what is adsorbed. Energies are electronic, with no zero-point energy unless they say so. PET-MAD ran with D3 dispersion. The slab is Ti32Si32, with its lowest 36 atoms held, in a cell of 0.97 nm² by 27.5 Å, with a dipole correction. Its k-mesh is 2×2 shifted for structures and 3×3 shifted for energies, which are extrapolated from a Gaussian smearing of 0.2 eV. Each energy had a search for lower electronic states. rev-vdW-DF2's also tested for a magnet, and the other methods have spin only where it found one. Each layer is the lowest that was found with every copy whole and touching the slab, and with no atom of the slab over about 1.8 Å from its site. It has to repeat with the cell, so an order that doesn't fit is missed. Copies may not come within bonding distance, of about 1.25 single bonds, except by metal, Si or B atoms, or as bare P. Nothing here tests a layer against breaking up, or against a compound of the film. The cell holds only a few copies, and some counts can't pack evenly in it. So where the binding jumps, and by how much, depends on the cell as well as on the ligand. ", "known_errors": ["Against 9 binding energies of H, O and small molecules on Ru, Rh and Ir, derived from measurements, the mean absolute error was 0.33 eV (29% of the mean size) in rev-vdW-DF2, 0.49 (43%) in r²SCAN+rVV10, 0.33 (29%) in optB88-vdW and 0.29 (25%) in RPBE. In rev-vdW-DF2, all of them were too strong. RPBE's error is mostly that of NH₃ and two alkanes, which it binds too weakly or not at all. In rev-vdW-DF2, 7 differences between them of over 0.2 eV (0.61 on average) were 25% off, and 100% had the right sign. So rev-vdW-DF2 missed our pass mark (0.2 eV and 25%, with differences under 50% off and 85% right in sign). Trends between faces are barely tested. No measured case had a halogen, a precursor or a large ligand, or was on Mo or a compound.", "Against the 7 densest layers seen in vacuum on Ru and Rh, the mean absolute error was 0.10 of a layer (17% of the mean size) in rev-vdW-DF2, 0.14 (23%) in r²SCAN+rVV10, 0.10 (17%) in optB88-vdW and 0.08 (14%) in RPBE. Ours end where one more molecule binds by under 30 kT, partly at assumed temperatures, and Cl's and Br's were 56% and 31% too dense in rev-vdW-DF2, though slow sticking may limit the measured ones. Against 2 measured falls of binding with coverage on Ru, the mean absolute error was 0.18 eV (41% of the mean size) in rev-vdW-DF2, 0.15 (34%) in r²SCAN+rVV10, 0.18 (40%) in optB88-vdW and 0.07 (16%) in RPBE. So rev-vdW-DF2 met our pass mark (20% in the layers, and 0.2 eV and 50% in the falls). No measured case was of a large ligand, or on Mo or a compound.", "For 42 random fragments and faces, a search twice as long from another seed differed by 0.010 eV a copy on average over 216 counts (4% of their mean change with coverage), and 0.24 at worst, where no atom of the slab had moved by over 0.8 Å. Where one had, it was 0.037 eV a copy on average over 69 counts (11% of their mean change with coverage), and 0.23 at worst.", "In 54 random cases with no spin in the narrower cells, VASP's r²SCAN+rVV10 gave the changes in a copy's mean energy with coverage within 0.011 eV of this program's on average (2.4% of their mean size), and 0.05 eV at worst."], "search": "At each count the learned potential PET-MAD began 64 to 96 relaxations, of ordered and random arrangements and of changes to the lowest. Another learned potential also ranked the lowest, with short anneals. DFT relaxed up to 5 of each count, and a lower one may exist.", "reaction": "Ti(solid) + 5 CH4(g) → Ti(Cp)* + 7.5 H2(g)", "how_to_read": "A further copy's energy is the mean for those added since the row before. Structures have z from the clean slab's highest atom, and leave out H. Distances between copies leave out H.", "clean_face_in_rev-vdW-DF2": {"sides_Å": [[10.96, 0.0], [-4.55, 8.89]], "repeats_of_its_smallest_cell": 2, "work_function_eV": 4.59, "highest_atoms_Å": "Si 6.18 3.92 -0.66; Si 3.90 8.36 -0.66; Si 1.31 2.72 -0.66; Si -0.97 7.17 -0.66; Ti 3.59 3.91 -0.83; Ti 1.31 8.36 -0.83; Ti -0.22 0.63 -0.83; Ti -2.49 5.07 -0.83; Ti 5.59 6.35 -0.42; Ti 7.86 1.90 -0.42; Ti 0.66 5.27 -0.41; Ti 2.94 0.82 -0.42; Si 2.96 6.28 0.00; Si 5.24 1.83 0.00; Si -0.94 3.18 0.00; Si -3.21 7.63 0.00"}, "layers": [{"copies": 1, "per_nm²": 1.0, "each_further_copy_eV": {"rev-vdW-DF2": 4.21, "r²SCAN+rVV10": 4.66, "optB88-vdW": 4.19, "RPBE": 5.5, "range": "1.31 eV, 28% of their mean size (0.47 eV without RPBE)", "signs": "agree"}, "in_rev-vdW-DF2": {"copies_by_their_bonds": {"Ti to 2 Si and 3 Ti": 1}, "bonds_to_the_slab_Å": {"Ti–Si": "2.43 to 2.77", "Ti–Ti": "2.94 to 3.03"}, "mean_bader_charge_e": 0.54, "work_function_eV": 3.97, "moment_of_the_cell_μB": 1.04, "largest_move_of_a_slab_atom_Å": 0.36, "structure_Å": "Ti 3.89 -1.36 1.35; C 3.26 -2.02 3.55; C 3.49 -3.19 2.80; C 4.86 -3.18 2.36; C 5.48 -2.01 2.93; C 4.49 -1.29 3.64"}}, {"copies": 2, "per_nm²": 2.1, "each_further_copy_eV": {"rev-vdW-DF2": 4.09, "r²SCAN+rVV10": 4.87, "optB88-vdW": 4.1, "RPBE": 5.86, "range": "1.77 eV, 37% of their mean size (0.78 eV without RPBE)", "signs": "agree"}, "mean_of_all_copies_eV": {"rev-vdW-DF2": 4.15, "r²SCAN+rVV10": 4.77, "optB88-vdW": 4.14, "RPBE": 5.68}, "in_rev-vdW-DF2": {"copies_by_their_bonds": {"C to 1 Ti; Ti to 2 Si and 2 Ti": 1, "C to 1 Ti; H to 1 Ti; Ti to 2 Si and 3 Ti": 1}, "bonds_to_the_slab_Å": {"C–Ti": "2.53 to 2.61", "H–Ti": "2.15", "Ti–Si": "2.46 to 2.89", "Ti–Ti": "2.75 to 3.10"}, "to_the_nearest_other_copy_Å": "2.50", "contacts_of_bonding_length_between_copies": {"Ti–Ti": 1, "C–Ti": 1, "H–Ti": 1}, "mean_bader_charge_e": 0.4, "work_function_eV": 3.52, "largest_move_of_a_slab_atom_Å": 0.34, "structure_Å": "Ti -1.72 5.98 1.59; C -0.69 7.18 3.43; C 0.31 6.98 2.46; C 0.47 5.57 2.28; C -0.38 4.90 3.22; C -1.08 5.90 3.93; Ti 6.87 3.97 1.34; C 5.79 5.70 2.19; C 5.00 4.61 2.66; C 5.80 3.80 3.50; C 7.07 4.40 3.64; C 7.11 5.59 2.82"}}, {"copies": 3, "per_nm²": 3.1, "each_further_copy_eV": {"rev-vdW-DF2": 4.26, "r²SCAN+rVV10": 4.45, "optB88-vdW": 4.09, "RPBE": 5.59, "range": "1.50 eV, 33% of their mean size (0.36 eV without RPBE)", "signs": "agree"}, "mean_of_all_copies_eV": {"rev-vdW-DF2": 4.19, "r²SCAN+rVV10": 4.66, "optB88-vdW": 4.13, "RPBE": 5.65}, "in_rev-vdW-DF2": {"copies_by_their_bonds": {"Ti to 2 Si and 3 Ti": 2, "Ti to 3 Si and 2 Ti": 1}, "bonds_to_the_slab_Å": {"Ti–Si": "2.41 to 2.99", "Ti–Ti": "2.72 to 3.25"}, "to_the_nearest_other_copy_Å": "3.46 to 3.51", "mean_bader_charge_e": 0.5, "work_function_eV": 3.8, "moment_of_the_cell_μB": 0.82, "largest_move_of_a_slab_atom_Å": 0.35, "structure_Å": "Ti 6.89 3.80 1.40; C 6.26 3.96 3.72; C 5.38 4.78 2.97; C 6.15 5.79 2.33; C 7.52 5.62 2.74; C 7.58 4.48 3.58; Ti 1.45 2.95 1.38; C 1.91 2.92 3.71; C 0.70 2.18 3.52; C 1.00 1.05 2.73; C 2.38 1.10 2.37; C 2.95 2.24 3.02; Ti 2.58 8.96 1.49; C 2.97 9.62 3.74; C 3.72 8.43 3.52; C 2.80 7.38 3.27; C 1.48 7.92 3.31; C 1.59 9.30 3.61"}}, {"copies": 4, "per_nm²": 4.1, "each_further_copy_eV": {"rev-vdW-DF2": 4.08, "r²SCAN+rVV10": 5.21, "optB88-vdW": 4.18, "RPBE": 6.81, "range": "2.73 eV, 54% of their mean size (1.13 eV without RPBE)", "signs": "agree"}, "mean_of_all_copies_eV": {"rev-vdW-DF2": 4.16, "r²SCAN+rVV10": 4.8, "optB88-vdW": 4.14, "RPBE": 5.94}, "in_rev-vdW-DF2": {"copies_by_their_bonds": {"Ti to 1 Si and 2 Ti": 1, "C to 1 Ti; H to 1 Ti; Ti to 1 Si and 2 Ti": 1, "C to 1 Ti; H to 1 Ti; Ti to 2 Si and 3 Ti": 1, "C to 1 Ti; H to 1 Ti; Ti to 2 Si and 2 Ti": 1}, "bonds_to_the_slab_Å": {"C–Ti": "2.48", "H–Ti": "2.07 to 2.13", "Ti–Si": "2.45 to 2.81", "Ti–Ti": "2.80 to 3.39"}, "to_the_nearest_other_copy_Å": "2.32 to 2.57", "contacts_of_bonding_length_between_copies": {"Ti–Ti": 3, "C–Ti": 3, "H–Ti": 3}, "mean_bader_charge_e": 0.24, "work_function_eV": 3.28, "largest_move_of_a_slab_atom_Å": 0.34, "structure_Å": "Ti 1.88 9.35 1.82; C 2.40 8.46 3.98; C 2.55 9.88 4.06; C 3.62 10.25 3.21; C 4.13 9.08 2.61; C 3.38 7.97 3.08; Ti -1.62 5.13 1.79; C -0.76 5.60 3.96; C 0.02 6.14 2.87; C 0.57 4.99 2.17; C 0.11 3.80 2.83; C -0.70 4.19 3.91; Ti 6.53 3.86 1.43; C 7.12 5.49 2.80; C 5.84 5.79 2.13; C 4.86 4.90 2.70; C 5.49 4.08 3.66; C 6.85 4.45 3.75; Ti 3.65 -0.93 1.77; C 4.14 0.90 2.89; C 2.94 1.14 2.09; C 1.87 0.42 2.69; C 2.37 -0.26 3.82; C 3.73 0.05 3.97"}}], "denser_layers": "With 5 copies PET-MAD's relaxations left no such layer: a copy rose out of contact with the slab (30 starts); a copy broke up (2 starts). DFT didn't try that count. So the last row is where the search ended, and a real layer may saturate before or after it.", "whether_the_methods_agree_on_further_copies": {"margin_eV": 0.05, "on_each_member's_sign": {"agree": 4, "disagree": 0}, "on_each_pair's_order": {"agree": 0, "disagree": 5, "too_close_to_tell": 1}}, "doubts": ["Some of these results are doubtful; see the notes after them."], "notes_on_the_results": {"doubts": ["The layer of 3 had the program's warning on its electronic state: changed order."]}, "run_times": ["a search for a fragment's layers with the learned potential PET-MAD (130 atoms): 2,256 s on 16 vCPUs (Intel Xeon).", "anneals by molecular dynamics, and relaxations with a learned potential, and not DFT, 4 runs (75 to 108 atoms): 78 to 121 s each on one shared H100.", "relaxations with a learned potential, and not DFT, 4 runs (75 to 108 atoms): 1 to 2 s each on one shared H100.", "rev-vdW-DF2 relaxation of a slab in our DFT code, 18 runs (64 to 108 atoms): 39 to 1,742 s each on 16 vCPUs (AMD EPYC, Intel Xeon).", "rev-vdW-DF2 single point on a slab in our DFT code, with a search for lower electronic states, 6 runs (64 to 108 atoms): 33 to 576 s each on 16 vCPUs (AMD EPYC, Intel Xeon).", "r²SCAN+rVV10 single point on a slab in our DFT code, with a search for lower electronic states, 5 runs (64 to 108 atoms): 89 to 719 s each on 16 vCPUs (AMD EPYC, Intel Xeon).", "optB88-vdW single point on a slab in our DFT code, with a search for lower electronic states, 5 runs (64 to 108 atoms): 39 to 314 s each on 16 vCPUs (AMD EPYC, Intel Xeon).", "RPBE single point on a slab in our DFT code, with a search for lower electronic states, 5 runs (64 to 108 atoms): 33 to 469 s each on 16 vCPUs (AMD EPYC, Intel Xeon)."]}